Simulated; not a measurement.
{"formula": "Ba6PdIn", "space_group": "C2/m", "property": "Bader charges", "method": {"name": "r²SCAN+rVV10, with Bader's analysis of the density", "program": "our DFT code", "known_error": "In our tests on over 100 crystals, our DFT code's and VASP's mean charges of an element differed by 0.01 e in the median, and by about 0.3 e at most, in perchlorates, where our DFT code's match a calculation with all the electrons."}, "notes": ["Sites are numbered by element in the order of the structure's list, and are given only where an element's atoms differ by 0.05 e or more.", "A Bader charge is not an oxidation state: in a salt it's usually smaller, and in an alloy it also counts how the atoms share the space.", "Our own script averages the atoms' charges, and gives any maximum of the density on a bond between two like atoms of a non-metal or metalloid to those atoms.", "Electrons between the atoms, as in an electride, count as an atom's unless the density has a maximum there.", "The remaining notes are on the crystal's structure and ground state.", "r²SCAN+rVV10 can give a metal moments that are too large, or that the real one lacks, and can choose the wrong order."], "structure": {"cell": {"a": 8.519, "b": 13.262, "c": 7.91, "beta": 106.76}, "sites": [["Ba", "4i", 0.2673, 0, 0.7958], ["Ba", "8j", 0.1919, 0.166, 0.2578], ["Pd", "2a", 0, 0, 0], ["In", "2d", 0, 0.5, 0.5]], "relaxed_in": "r²SCAN+rVV10", "starting_structure": "a calculated one from the Alexandria database"}, "values": {"mean_charges_e": {"Ba": 0.63, "Pd": -1.77, "In": -2.04}, "charges_of_unlike_sites_e": {"Ba1": 0.55, "Ba2": 0.68}, "mean_basin_volumes_Å3": {"Ba": 51.8, "Pd": 44.5, "In": 72.5}}, "ground_state": {"method": "r²SCAN+rVV10", "program": "our DFT code", "energy_above_hull_meV_per_atom": 108, "magnetic_order": "ferromagnetic", "kind_of_order_is_decided_in_this_method": false}, "run_times": {"this_property": ["Our DFT code, r²SCAN+rVV10 single point with Bader charges, 2 runs (8 atoms, 240 k-points, spin-polarised): 5.5 to 32 min each on 16 vCPUs (Intel Xeon)."]}}